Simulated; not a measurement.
{"formula": "Rb2CoPdO4", "space_group": "Amm2", "property": "effective masses", "method": {"name": "r²SCAN+U without spin–orbit coupling or phonons, as the bare bands' conductivity masses, averaged over each edge's carriers at 300 K", "program": "The DFT code and BoltzTraP2 26.3.1"}, "notes": ["A carrier's mass is the harmonic mean over directions.", "The distance to the next band is the least at one k-point, among the states within 0.1 eV of the edge.", "The masses are averaged over magnetic domains.", "The moments are held in their order, which a real crystal may have lost at 300 K. Another order, even of nearly the same energy, can halve or double a heavy mass.", "Values are capped at 50 mₑ. A heavier mass is only rough, and the interpolation's noise can make it far too light.", "These masses can depend strongly on the U, and with the same U two codes differed by a quarter in one of our tests. Real carriers in such a crystal may hop as small polarons, which are left out.", "The remaining notes are on the crystal's structure and ground state.", "In our tests on oxides, the gap in r²SCAN with a U missed measured ones by 0.5 eV on average, and was about as often too wide as too narrow.", "r²SCAN+U can choose the wrong magnetic order, or give one to a crystal that really has none."], "caution": "Some of these results are doubtful; see the notes after them.", "values": {"electron_mass_mₑ": "over 50", "electron_masses_by_direction_mₑ": {"along a": 34, "along b": "over 50", "along c": "over 50"}, "electron_density_of_states_mass_mₑ": 19, "effective_density_of_conduction_states_at_300_K_per_cm3": 2.1e+21, "distance_to_the_next_conduction_band_of_its_spin_eV": 0.04, "hole_mass_mₑ": 6.6, "hole_masses_by_direction_mₑ": {"along a": 2.3, "along b": "over 50", "along c": "over 50"}, "hole_density_of_states_mass_mₑ": 18, "effective_density_of_valence_states_at_300_K_per_cm3": 2e+21, "distance_to_the_next_valence_band_of_its_spin_eV": 0.01}, "structure": {"cell": {"a": 5.689, "b": 4.839, "c": 11.908}, "sites": [["Rb", "2a", 0, 0, 0], ["Rb", "2b", 0.5, 0, 0.3842], ["Co", "2a", 0, 0, 0.6931], ["Pd", "2b", 0.5, 0, 0.6878], ["O", "4c", 0.2208, 0, 0.5861], ["O", "4c", 0.229, 0, 0.7949]], "relaxed_in": "r²SCAN+U (U = 2.3 eV on Co)", "starting_structure": "a calculated one from the Open Quantum Materials Database"}, "ground_state": {"method": "r²SCAN+U", "program": "dft", "energy_above_hull_meV_per_atom": 77, "magnetic_order": "antiferromagnetic"}, "notes_on_the_results": {"notes": ["Electrons: 34.1 mₑ along a, 53 along b and 290 along c, with a harmonic mean of 58. Their density-of-states mass, with all bands and valleys, is 19.2 mₑ. At the edge's own wavevector, the next band of its spin lies 0.11 eV higher. Among the states within 0.1 eV of the edge, that vertical distance falls to about 0.04 eV.", "Holes: 2.27 mₑ along a, 120 along b and 330 along c, with a harmonic mean of 6.65. Their density-of-states mass, with all bands and valleys, is 18.4 mₑ. At the edge's own wavevector, the next band of its spin lies 0.09 eV lower. Among the states within 0.1 eV of the edge, that vertical distance falls to about 0.01 eV.", "The gap of these bands, 1.04 eV, is well under HSE06's, 2.31, but HSE06 can overstate the gaps of such compounds, so either may be the nearer.", "The magnetic cell is twice as large as the crystal's primitive cell. That folds the bands, so the next band can be the same one, brought from another wavevector."], "on_the_method": {"known_error": "We have no test on magnets or on bands as narrow as its electrons' and holes', whose masses depend strongly on the functional and the U, and whose real carriers often hop as small polarons."}}, "run_times": {"this_property": ["r²SCAN+U single point with band energies, 6 runs (16 atoms, 120 k-points, spin-polarised): from 18 s (bands at 1 k-point) to 2.9 min (bands at 320 k-points) on 16 vCPUs, summing to 8.4 min.", "BoltzTraP2, band interpolation and Boltzmann transport (16 atoms, 14 bands, 577 irreducible k-points): 12 s on 4 vCPUs (Intel Xeon).", "Together these used 2.3 vCPU-hours."]}}